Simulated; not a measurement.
{"formula": "CsAgScCl6", "space_group": "C2", "property": "relaxed structure and formation energy", "method": {"name": "r²SCAN+rVV10", "program": "dft"}, "notes": ["A learned potential took the relaxation's first steps, and DFT finished it. No distortion of lower symmetry was looked for, except any that an order of spins or orbitals brings, so the crystal may be unstable against one.", "The hull is built from a list of measured and predicted phases of these elements, in the same method. Most of those were relaxed by a learned potential and then loosely by DFT, which in a few left the potential's cell as it was.", "In our tests the cohesive energies of 22 transition metals missed by 0.4 eV per atom on average, and a compound carries its elements' errors in proportion.", "A label such as Cl1 counts that element's sites, in the structure's order.", "The formation energy is relative to bcc Cs, fcc Ag, hcp Sc (ferromagnetic in r²SCAN+rVV10, unlike the real metal; the moments lower that metal by about 40 meV per Sc atom) and Cl₂ molecules.", "Our list of phases has no other structure of this formula, so none was compared.", "Without a U, the gap in r²SCAN+rVV10 of a compound with moments on an open d shell can be several times too narrow.", "r²SCAN+rVV10 can choose the wrong magnetic order, or give one to a crystal that really has none."], "caution": "Some of these results are doubtful; see the notes after them.", "structure": {"cell": {"a": 6.886, "b": 10.942, "c": 7.696, "beta": 94}, "sites": [["Cs", "2a", 0, 0, 0], ["Ag", "2b", 0, 0.3072, 0.5], ["Sc", "2b", 0, 0.6522, 0.5], ["Cl", "4c", 0.123, 0.4739, 0.6914], ["Cl", "4c", 0.1631, 0.7856, 0.713], ["Cl", "4c", 0.1953, 0.1501, 0.6656]], "relaxed_in": "r²SCAN+rVV10", "before_relaxation": {"source": "a calculated one from the Alexandria database", "space_group": "C2", "cell": {"a": 7.123, "b": 11.292, "c": 7.695, "beta": 93.96}, "sites": [["Cs", "2a", 0, 0, 0], ["Ag", "2b", 0, 0.3132, 0.5], ["Sc", "2b", 0, 0.6564, 0.5], ["Cl", "4c", 0.1103, 0.4798, 0.6942], ["Cl", "4c", 0.1581, 0.7829, 0.7168], ["Cl", "4c", 0.1982, 0.1597, 0.6632]]}}, "values": {"formation_energy_eV_per_atom": -1.824, "energy_above_hull_meV_per_atom": 76, "cohesive_energy_eV_per_atom": 3.61, "band_gap_eV": 0.55, "gap_is_direct": false, "least_direct_gap_eV": 0.94, "density_g_per_cm3": 2.86, "volume_Å3_per_atom": 32.13, "magnetic_order": "ferromagnetic", "kind_of_order_is_decided_in_this_method": false, "net_moment_μB_per_formula_unit": 1.0, "dimensions_of_bonding": 3, "is_polar": true, "nearest_neighbours_Å": {"Sc–Cl": 2.41, "Ag–Cl": 2.46, "Cs–Cl": 3.41}, "neighbours": {"Cs": "6 Cl (4 at 3.41 and 2 at 3.46 Å)", "Ag": "6 Cl (2 at 2.46, 2 at 2.48 and 2 at 2.94 Å) [AgCl₆ octahedron, uneven bonds, angles 79 to 98°]", "Sc": "6 Cl (2 at 2.41, 2 at 2.53 and 2 at 2.55 Å) [ScCl₆ octahedron, angles 80 to 106°]", "Cl1": "1 Ag at 2.46 Å, 1 Sc at 2.55 Å (Ag–Cl–Sc 98°) and 1 Cs at 3.41 Å", "Cl2": "1 Sc at 2.41 Å, 1 Ag at 2.94 Å (Sc–Cl–Ag 91°) and 1 Cs at 3.46 Å", "Cl3": "1 Ag at 2.48 Å, 1 Sc at 2.53 Å (Ag–Cl–Sc 100°) and 1 Cs at 3.41 Å"}, "shortest_distances_of_other_pairs_Å": {"Ag–Sc": 3.78}, "lowest_mixture_of_other_formulas": [{"formula": "CsAgCl3", "space_group": "I4/mmm", "share_of_atoms": 0.556, "formation_energy_eV_per_atom": -1.413, "structure_is_from": "the Materials Project"}, {"formula": "ScCl3", "space_group": "R-3", "share_of_atoms": 0.444, "formation_energy_eV_per_atom": -2.51, "structure_is_from": "the Materials Project"}], "energy_above_that_mixture_meV_per_atom": 76}, "notes_on_the_results": {"notes": ["Another state ties with parallel spins, which are shown by convention.", "Through its 6 Cl, Ag shares edges with 3 Sc. Through its 6 Cl, Sc shares edges with 3 Ag. That count leaves out Cs.", "The magnetic order is undecided, since the lowest states are too close to rank with confidence.", "The gap depends on the order: in r²SCAN+rVV10 and on the same k-points, another state, with opposed spins and no net moment, has a gap that is 0.05 eV wider.", "The band gap runs from the top of the valence bands at Γ in the majority spin to the bottom of the conduction bands at the zone-boundary point k = (0, 1, 0.5) in the other. The least direct gap within one spin lies at a point near k = (0, 0.78, 0.5). Here k is in the reciprocal axes of the conventional cell."], "on_the_method": {"known_error": "On compounds with a large volume per atom in our tests, it missed measured formation enthalpies by 0.06 eV per atom and volumes by 1.7% on average. Its competing phases and elements may have used any of our builds. Put on one zero, their energies agreed within 0.13 meV per atom in nine of ten, but about one magnetic run in fifty ended in another state."}}, "run_times": {"relaxation_and_ground_state": ["The learned potential PET-MAD, first guess at the structure, which DFT may not use (9 atoms): 12 s on 4 vCPUs (AMD EPYC).", "r²SCAN+rVV10 single point, 3 runs (9 atoms): from 19 s (63 k-points, light settings) to 37 s (63 k-points, spin-polarised, light settings) on 4 vCPUs (Intel Xeon), summing to 80 s.", "r²SCAN+rVV10 single point, 14 runs (spin-polarised): from 6 s (9 atoms, 90 k-points, light settings) to 74 s (9 atoms, 192 k-points) on 16 vCPUs, summing to 4.5 min.", "r²SCAN+rVV10 relaxation (9 atoms, 60 k-points, spin-polarised, 6 steps): 21 s on 16 vCPUs (Intel Xeon).", "r²SCAN+rVV10 single point with band energies, 2 runs (9 atoms, 196 k-points, spin-polarised): 16 s (bands at 148 k-points) and 30 s (bands at 19 k-points) on 16 vCPUs.", "Together these used 96 vCPU-minutes."]}}